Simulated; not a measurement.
{"formula": "NbCoRhCu", "space_group": "F-43m", "property": "altermagnetism and spin splitting", "method": {"name": "r²SCAN", "program": "dft", "known_error": "Its classing of a given order agreed with a second analysis for all 137 antiferromagnets in our tests, so it is as sure as the calculated order and structure."}, "notes": ["The remaining notes are on the crystal's structure and ground state.", "r²SCAN puts the magnetic metals Cr, Fe and Co too low in energy beside many of their compounds, so one that has been made can seem unstable, most of all where that element is among its competing phases.", "r²SCAN can give a metal moments that are too large, or that the real one lacks, and can choose the wrong order."], "caution": "The crystal's structure or ground state is in some doubt; see the notes after the results.", "structure": {"cell": {"a": 6.003}, "sites": [["Nb", "4a", 0, 0, 0], ["Co", "4c", 0.25, 0.25, 0.25], ["Rh", "4d", 0.75, 0.75, 0.75], ["Cu", "4b", 0.5, 0.5, 0.5]], "relaxed_in": "r²SCAN", "starting_structure": "a calculated one from the Alexandria database"}, "values": {"is_altermagnet": false, "largest_spin_moment_within_a_sphere_μB": 1.36}, "ground_state": {"method": "r²SCAN", "program": "dft", "energy_above_hull_meV_per_atom": 65, "magnetic_order": "antiferromagnetic"}, "notes_on_the_results": {"notes": ["In the calculated order, spins are opposed in 2/3 of the Co–Co pairs at 4.24 Å and in none at 6.00 Å. The real crystal's pattern can be another.", "It isn't an altermagnet, since a translation takes one spin's atoms to the other's, which makes the two spins' bands the same at every k-point. None of the orders that were searched is one.", "The remaining notes are on the crystal's structure and ground state.", "In its magnetic order, a distortion strains the crystal by up to 2.6%, which is averaged out in the structure that is given."]}}